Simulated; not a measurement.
{"material": "amorphous SiO₂/largely crystalline HfO₂ with an oxide layer of 50% Al and 50% Ga", "family": "dipole layers between amorphous silica and largely crystalline hafnia", "design": {"dopant": "Ga", "codopant": "Al", "share": 50}, "added_cations_1e14_per_cm2": {"Al": 3.63, "Ga": 3.63}, "method": "Learned potentials made this structure. NEP89 quenched the two films, and PET-MAD relaxed them, and then, with every mass set to 25 u, melted the middle of the stack at 5000 K, held it at 3200 K for 4.5 ps, cooled it to 1400 K in 9 ps and then to 100 K, and relaxed it. r²SCAN at 500 eV (PAW, Γ point, dipole correction) then relaxed it for up to 12 steps, towards 0.12 eV/Å. Atoms tagged 0 stayed where the potentials put them, and those tagged 2 moved as one body. The undoped stacks' and crystalline oxides' values were calculated beforehand in the DFT code, with the same PAW files. A threshold shift is the vacuum step of a blank, which is the same stack with a layer of HfO₂, less this stack's.", "check_against_measurements": "This method missed its check: for six elements, differences between mean shifts were 0.32 V off, where 0.25 was allowed and predicting no change gives 0.44. That supports a large change's direction, and not its size. The other quantities are unchecked. Measured with Al alone, in other stacks: +40 mV for each 10¹⁴/cm² (Suarez-Segovia et al., IEEE Electron Device Letters), and +0.12 V for 0.56 nm of its oxide (Zheng et al., IEEE Transactions on Electron Devices, 2022). No measured shift was compared for Ga.", "limits": "There is no silicon channel, gate metal or fixed charge, and the layer was put at the interface by hand. The potentials have no explicit long-range electrostatics. PET-MAD's energies favour large dipoles more than r²SCAN's do, so it probably exaggerates differences between layers. The slab's free faces can set its gap. The melt's height is fixed by an assumed volume for each oxide, which the added thickness mostly repeats.", "note": "This is one small glass. Its step scatters from glass to glass by 0.6 to 1.2 V, depending on the layer, so only the mean of many is a prediction. A state's shares are as the DFT code divides it among the atoms, and another division would give other shares.", "zero_of_the_shifts": "The blank only adds HfO₂ to HfO₂, which should shift nothing, yet its vacuum step lies 0.26 ± 0.05 V from that of the stack with no layer, for an unknown cause. So the zero of these shifts is unsure by about that much, and those from the blank were mostly more negative than the measured ones.", "threshold_shift_of_all_cells_V": {"mean": 0.173, "standard_error": 0.076, "cells": 128, "mean_from_the_stack_with_no_layer": 0.437}, "r2SCAN": {"vacuum_step_hafnia_less_silica_eV": -1.792, "slab_gap_eV": 4.149, "highest_filled_state_shares": {"O": 0.95, "Si": 0.01, "Hf": 0.03, "Ga": 0.0, "Al": 0.0}, "lowest_empty_state_shares": {"O": 0.53, "Si": 0.01, "Hf": 0.28, "Ga": 0.17, "Al": 0.02}, "threshold_shift_V": 0.299, "largest_force_left_eV_per_angstrom": 0.067, "dopants": {"Al": {"effective_coordination_number": 4.14, "oxygen_bond_angstrom": 1.808, "share_of_its_oxygens_on_Si": 0.22, "share_of_its_oxygens_on_Hf": 0.83}, "Ga": {"effective_coordination_number": 3.96, "oxygen_bond_angstrom": 1.852, "share_of_its_oxygens_on_Si": 0.15, "share_of_its_oxygens_on_Hf": 0.85}}, "Si_O_Si_bridges": 42, "oxygens_on_one_Si": 12, "O_O_bonds": 0}, "HSE06_on_that_structure": {"vacuum_step_hafnia_less_silica_eV": -1.886, "slab_gap_eV": 5.23}, "structure_from_the_learned_potentials": {"cell_angstrom": [10.5, 10.5, 29.0], "elements": "O Si Si O O Si Si O O Si O O Si O O O O O Si O O O O O O O O O Si O O Si O O O Si Si O O O Si O O O Si O O Si O O Si Si Si O Si O O O O Si O O Si Si Si O Si Si O O O O Hf Hf O Hf Hf O O O Hf Hf O O O O O O O O O O Hf O O O Hf Hf Hf O O O O O O Hf O Hf O O O O O O O O O Hf Hf Hf O O O Hf O O O Hf O O Hf Hf Hf O O Hf O O Hf O O Hf O Hf Ga Al O O Al O O Al O O O Al Ga Ga O O O O O Ga", "tags": "10001011111010010011000010101010111011110000100001011100011010100010011012111211221212221212222112122111222112121122222121111112121121222211112211111111111111111111", "positions_angstrom": [[0.032, 10.451, 10.315], [2.773, 7.508, 6.308], [5.548, 6.995, 7.112], [3.584, 1.217, 8.053], [2.724, 1.955, 10.399], [3.217, 6.475, 8.818], [0.007, 4.861, 10.753], [3.062, 3.242, 12.614], [4.12, 10.3, 10.491], [4.548, 9.968, 12.066], [8.316, 2.494, 9.432], [2.497, 7.604, 7.908], [6.555, 6.678, 15.1], [8.548, 8.969, 6.15], [0.393, 4.509, 6.887], [2.891, 6.111, 13.883], [6.854, 7.806, 7.624], [10.115, 5.268, 9.25], [3.929, 1.174, 9.647], [6.67, 2.256, 19.552], [9.142, 8.653, 8.72], [6.147, 5.694, 6.351], [2.276, 0.732, 5.921], [8.913, 0.657, 7.687], [1.348, 3.998, 10.74], [10.33, 0.14, 5.543], [0.95, 8.647, 12.09], [8.212, 4.478, 7.594], [0.014, 10.006, 11.9], [4.796, 1.503, 5.771], [9.281, 4.012, 11.41], [2.027, 4.667, 6.84], [2.749, 6.794, 10.396], [8.893, 9.939, 12.202], [5.277, 2.041, 9.964], [0.05, 9.358, 9.141], [5.44, 3.65, 9.794], [3.24, 8.272, 15.57], [6.187, 10.126, 12.171], [3.891, 8.557, 12.427], [6.69, 4.342, 7.051], [7.545, 0.778, 5.427], [4.416, 7.71, 6.156], [2.776, 3.269, 6.431], [7.578, 0.221, 11.584], [5.593, 3.934, 8.193], [2.401, 5.958, 5.873], [9.656, 5.201, 7.702], [9.346, 6.672, 7.091], [7.749, 1.834, 11.893], [8.824, 0.057, 6.155], [2.818, 3.454, 11.044], [1.326, 7.422, 11.014], [0.75, 8.033, 9.673], [1.202, 10.078, 6.248], [2.55, 5.073, 8.329], [4.798, 6.534, 8.472], [0.396, 6.198, 11.586], [4.065, 4.286, 10.379], [6.364, 1.635, 6.184], [6.72, 4.066, 10.704], [6.475, 1.238, 7.766], [8.03, 3.105, 10.918], [3.366, 1.736, 6.538], [7.773, 1.135, 8.75], [0.888, 9.844, 7.839], [6.222, 3.693, 18.859], [8.456, 7.984, 7.416], [6.737, 3.186, 5.939], [1.053, 0.332, 18.239], [7.512, 0.085, 9.954], [1.851, 8.677, 5.655], [4.73, 1.266, 19.449], [4.616, 2.207, 23.147], [8.847, 5.566, 17.705], [10.125, 3.919, 18.105], [1.239, 7.027, 19.823], [2.864, 1.059, 23.571], [2.868, 0.964, 20.105], [10.211, 4.592, 15.971], [2.862, 10.124, 22.044], [6.368, 10.123, 22.042], [6.945, 3.639, 17.422], [4.615, 3.46, 21.566], [10.249, 2.162, 16.566], [6.367, 8.75, 23.512], [9.866, 8.749, 23.524], [8.126, 8.712, 21.561], [5.202, 2.135, 15.139], [2.863, 6.311, 23.573], [6.166, 10.329, 19.816], [4.615, 0.735, 21.757], [9.863, 4.869, 22.048], [8.115, 5.988, 21.753], [6.366, 1.058, 23.57], [2.825, 8.084, 19.991], [8.321, 6.591, 19.354], [4.615, 7.458, 23.144], [6.655, 3.369, 15.487], [1.107, 8.712, 21.561], [8.118, 3.462, 21.564], [4.632, 8.636, 18.233], [2.392, 0.952, 15.396], [2.701, 5.403, 19.893], [1.114, 0.739, 21.755], [2.862, 4.871, 22.051], [4.614, 5.985, 21.758], [1.004, 1.61, 19.742], [2.542, 4.653, 16.625], [6.367, 3.5, 23.518], [6.058, 9.903, 16.204], [8.117, 0.738, 21.752], [1.506, 3.323, 18.658], [9.854, 7.86, 19.812], [1.114, 3.46, 21.568], [2.861, 8.751, 23.512], [6.365, 6.31, 23.571], [8.117, 2.205, 23.146], [6.365, 4.872, 22.048], [1.68, 5.05, 14.975], [4.616, 8.71, 21.561], [8.213, 0.042, 18.204], [6.565, 7.576, 19.518], [6.673, 9.119, 17.949], [3.909, 0.477, 13.221], [9.473, 2.462, 19.248], [10.028, 5.201, 19.848], [8.117, 7.458, 23.144], [4.156, 6.059, 18.033], [9.861, 3.497, 23.522], [9.946, 9.353, 18.324], [2.239, 1.653, 13.476], [1.112, 7.458, 23.145], [1.032, 7.738, 17.922], [9.862, 6.306, 23.573], [9.865, 10.12, 22.046], [9.865, 1.054, 23.573], [1.113, 5.986, 21.757], [4.537, 7.192, 19.703], [9.865, 0.141, 20.038], [4.276, 0.899, 17.619], [4.5, 0.455, 15.732], [2.865, 3.5, 23.523], [1.114, 2.205, 23.15], [4.382, 7.449, 16.833], [3.122, 4.508, 18.321], [8.144, 6.779, 14.869], [0.192, 9.589, 16.213], [3.893, 7.509, 13.794], [8.469, 8.051, 17.717], [0.569, 6.806, 15.35], [9.935, 3.068, 15.101], [4.578, 3.418, 18.74], [6.197, 7.233, 16.611], [0.969, 3.199, 14.219], [8.211, 1.181, 19.609], [0.924, 0.788, 16.471], [9.375, 6.339, 16.076], [0.714, 0.665, 12.773], [6.593, 4.974, 19.788], [6.08, 5.123, 14.995], [8.315, 2.951, 14.6], [5.577, 7.485, 14.136], [1.411, 8.208, 16.15]]}, "structure_after_r2SCAN": {"cell_angstrom": [10.5, 10.5, 29.0], "elements": "O Si Si O O Si Si O O Si O O Si O O O O O Si O O O O O O O O O Si O O Si O O O Si Si O O O Si O O O Si O O Si O O Si Si Si O Si O O O O Si O O Si Si Si O Si Si O O O O Hf Hf O Hf Hf O O O Hf Hf O O O O O O O O O O Hf O O O Hf Hf Hf O O O O O O Hf O Hf O O O O O O O O O Hf Hf Hf O O O Hf O O O Hf O O Hf Hf Hf O O Hf O O Hf O O Hf O Hf Ga Al O O Al O O Al O O O Al Ga Ga O O O O O Ga", "tags": "10001011111010010011000010101010111011110000100001011100011010100010011012111211221212221212222112122111222112121122222121111112121121222211112211111111111111111111", "positions_angstrom": [[0.086, 10.454, 10.311], [2.773, 7.508, 6.308], [5.548, 6.995, 7.112], [3.584, 1.217, 8.053], [2.791, 1.947, 10.467], [3.217, 6.475, 8.818], [0.037, 4.848, 10.74], [3.202, 3.314, 12.589], [4.206, 10.283, 10.399], [4.656, 9.942, 11.957], [8.32, 2.498, 9.417], [2.497, 7.604, 7.908], [6.814, 6.714, 14.87], [8.548, 8.969, 6.15], [0.393, 4.509, 6.887], [3.093, 6.108, 13.748], [6.854, 7.806, 7.624], [10.115, 5.268, 9.25], [3.969, 1.186, 9.633], [6.962, 2.305, 19.344], [9.142, 8.653, 8.72], [6.147, 5.694, 6.351], [2.276, 0.732, 5.921], [8.913, 0.657, 7.687], [1.387, 3.988, 10.737], [10.33, 0.14, 5.543], [0.998, 8.635, 12.082], [8.212, 4.478, 7.594], [0.081, 10.003, 11.894], [4.796, 1.503, 5.771], [9.32, 3.993, 11.403], [2.027, 4.667, 6.84], [2.755, 6.79, 10.391], [8.966, 9.945, 12.202], [5.308, 2.057, 9.962], [0.05, 9.358, 9.141], [5.475, 3.663, 9.792], [3.502, 8.287, 15.394], [6.279, 10.077, 12.129], [3.991, 8.537, 12.297], [6.69, 4.342, 7.051], [7.545, 0.778, 5.427], [4.416, 7.71, 6.156], [2.776, 3.269, 6.431], [7.655, 0.209, 11.568], [5.593, 3.934, 8.193], [2.401, 5.958, 5.873], [9.656, 5.201, 7.702], [9.346, 6.672, 7.091], [7.784, 1.823, 11.871], [8.824, 0.057, 6.155], [2.878, 3.494, 11.031], [1.335, 7.412, 11.002], [0.736, 8.02, 9.672], [1.202, 10.078, 6.248], [2.55, 5.073, 8.329], [4.798, 6.534, 8.472], [0.422, 6.18, 11.585], [4.097, 4.319, 10.332], [6.364, 1.635, 6.184], [6.751, 4.07, 10.709], [6.475, 1.238, 7.766], [8.06, 3.104, 10.907], [3.366, 1.736, 6.538], [7.773, 1.135, 8.75], [0.888, 9.844, 7.839], [6.483, 3.731, 18.66], [8.456, 7.984, 7.416], [6.737, 3.186, 5.939], [1.36, 0.35, 18.052], [7.564, 0.074, 9.943], [1.851, 8.677, 5.655], [5.025, 1.287, 19.229], [4.926, 2.257, 22.948], [9.115, 5.59, 17.54], [10.424, 3.948, 17.914], [1.542, 7.066, 19.631], [3.175, 1.108, 23.372], [3.172, 0.973, 19.903], [10.389, 4.606, 15.768], [3.173, 10.174, 21.845], [6.678, 10.172, 21.843], [7.157, 3.705, 17.202], [4.926, 3.51, 21.366], [10.511, 2.191, 16.426], [6.678, 8.8, 23.313], [10.176, 8.799, 23.324], [8.437, 8.762, 21.361], [5.444, 2.13, 14.932], [3.174, 6.361, 23.373], [6.496, 10.382, 19.602], [4.926, 0.785, 21.557], [10.173, 4.919, 21.849], [8.425, 6.037, 21.553], [6.677, 1.108, 23.371], [3.149, 8.088, 19.809], [8.627, 6.639, 19.175], [4.925, 7.507, 22.945], [6.869, 3.394, 15.276], [1.418, 8.761, 21.361], [8.428, 3.512, 21.364], [4.935, 8.646, 18.034], [2.647, 0.999, 15.246], [3.015, 5.431, 19.7], [1.425, 0.788, 21.556], [3.172, 4.92, 21.851], [4.924, 6.034, 21.558], [1.308, 1.632, 19.546], [2.708, 4.684, 16.471], [6.677, 3.549, 23.319], [6.322, 9.906, 15.979], [8.428, 0.788, 21.553], [1.803, 3.342, 18.492], [10.158, 7.915, 19.615], [1.424, 3.51, 21.369], [3.171, 8.8, 23.313], [6.675, 6.359, 23.372], [8.428, 2.255, 22.947], [6.675, 4.921, 21.848], [1.869, 5.041, 14.798], [4.927, 8.76, 21.361], [8.509, 0.078, 17.981], [6.872, 7.616, 19.316], [6.966, 9.149, 17.717], [4.052, 0.468, 13.1], [9.751, 2.502, 19.047], [10.341, 5.247, 19.66], [8.427, 7.507, 22.944], [4.436, 6.065, 17.814], [10.171, 3.547, 23.323], [10.227, 9.387, 18.122], [2.39, 1.648, 13.335], [1.422, 7.508, 22.946], [1.351, 7.77, 17.739], [10.172, 6.356, 23.374], [10.176, 10.169, 21.847], [10.175, 1.104, 23.374], [1.423, 6.036, 21.558], [4.847, 7.184, 19.494], [10.154, 0.183, 19.835], [4.578, 0.906, 17.41], [4.758, 0.451, 15.512], [3.175, 3.55, 23.324], [1.425, 2.254, 22.951], [4.668, 7.466, 16.632], [3.385, 4.526, 18.132], [8.404, 6.846, 14.649], [0.462, 9.608, 16.037], [4.098, 7.495, 13.653], [8.77, 8.075, 17.502], [0.8, 6.811, 15.203], [10.123, 3.057, 14.954], [4.842, 3.433, 18.56], [6.481, 7.237, 16.401], [1.136, 3.18, 14.069], [8.489, 1.212, 19.39], [1.178, 0.812, 16.295], [9.584, 6.368, 15.895], [0.816, 0.641, 12.76], [6.848, 5.01, 19.596], [6.368, 5.155, 14.728], [8.519, 2.894, 14.444], [5.791, 7.511, 13.942], [1.676, 8.214, 15.959]]}, "run_times": ["melt and quench of 2 cells with the learned potential PET-MAD, 64 runs (164 atoms): 2,013 to 5,082 s each on 4 vCPUs (AMD EPYC, Intel Xeon).", "r²SCAN relaxation, 128 runs (164 atoms): 107 to 628 s each on 16 vCPUs (AMD EPYC, Intel Xeon).", "HSE06 single point, 4 runs (164 atoms): 346 to 918 s each on 16 vCPUs (AMD EPYC, Intel Xeon)."]}